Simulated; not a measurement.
{"formula": "Sc2RuCu", "space_group": "P4/mmm", "property": "relaxed structure and formation energy", "method": {"name": "r²SCAN", "program": "dft", "known_error": "On alloys and other crystals with few anions or none in our tests, it missed measured formation enthalpies by 0.05 eV per atom and volumes by 1.5% on average. Its competing phases and elements may have used one too. Put on one zero, their energies agreed within 0.13 meV per atom in nine of ten, but about one magnetic run in fifty ended in another state."}, "notes": ["A learned potential took the relaxation's first steps, and DFT finished it. No distortion of lower symmetry was looked for, except any that an order of spins or orbitals brings, so the crystal may be unstable against one.", "The hull is built from a list of measured and predicted phases of these elements, in the same method. Most of those were relaxed by a learned potential and then loosely by DFT, which in a few left the potential's cell as it was.", "In our tests the cohesive energies of 22 transition metals missed by 0.4 eV per atom on average, and a compound carries its elements' errors in proportion.", "The states at the Fermi level are averaged over about 0.1 eV.", "The formation energy is relative to hcp Sc (ferromagnetic in r²SCAN, unlike the real metal; the moments lower that metal by about 40 meV per Sc atom), hcp Ru and fcc Cu."], "caution": "Some of these results are doubtful; see the notes after them.", "values": {"formation_energy_eV_per_atom": -0.488, "energy_above_hull_meV_per_atom": 0, "cohesive_energy_eV_per_atom": 5.05, "band_gap_eV": 0.0, "states_at_fermi_level_per_eV_per_atom": 0.6, "unenhanced_sommerfeld_coefficient_mJ_per_K2_per_mol_of_atoms": 1.42, "density_g_per_cm3": 6.32, "volume_Å3_per_atom": 16.71, "magnetic_order": "none", "dimensions_of_bonding": 3, "is_polar": false, "nearest_neighbours_Å": {"Sc–Ru": 2.75, "Sc–Cu": 2.83}, "neighbours": {"Sc": "4 Ru at 2.75 Å, 4 Cu at 2.83 Å and 6 Sc (1 at 3.07, 4 at 3.23 and 1 at 3.35 Å)", "Ru": "8 Sc at 2.75 Å, 2 Cu at 3.21 Å and 4 Ru at 3.23 Å", "Cu": "8 Sc at 2.83 Å, 2 Ru at 3.21 Å and 4 Cu at 3.23 Å"}, "lowest_mixture_of_other_formulas": [{"formula": "Sc3Ru2Cu", "space_group": "P4/mmm", "share_of_atoms": 0.5, "formation_energy_eV_per_atom": -0.532, "structure_is_from": "OQMD"}, {"formula": "Sc3RuCu2", "space_group": "P4/mmm", "share_of_atoms": 0.5, "formation_energy_eV_per_atom": -0.417, "structure_is_from": "OQMD"}], "energy_above_that_mixture_meV_per_atom": -14}, "structure": {"cell": {"a": 3.227, "c": 6.42}, "sites": [["Sc", "2g", 0, 0, 0.2395], ["Ru", "1c", 0.5, 0.5, 0], ["Cu", "1d", 0.5, 0.5, 0.5]], "relaxed_in": "r²SCAN", "before_relaxation": {"source": "a calculated one from the Open Quantum Materials Database", "space_group": "P4/mmm", "cell": {"a": 3.239, "c": 6.456}, "sites": [["Sc", "2g", 0, 0, 0.2393], ["Ru", "1c", 0.5, 0.5, 0], ["Cu", "1d", 0.5, 0.5, 0.5]]}}, "notes_on_the_results": {"notes": ["Learned potentials relaxed some other structures of this formula and put them higher, and DFT didn't calculate them, so one may still be lower. The nearest is in space group Fm-3m, and is estimated to lie about 5 meV per atom higher.", "The relaxed crystal is itself among the listed phases, one from OQMD.", "No lower state came from starting with parallel or opposed spins."]}, "run_times": {"relaxation_and_ground_state": ["The learned potential PET-MAD, first guess at the structure, which DFT may not use (4 atoms): 11 s on 4 vCPUs (AMD EPYC).", "r²SCAN single point, 11 runs: from 6 s (4 atoms, 486 k-points, light settings) to 14 s (8 atoms, 256 k-points, spin-polarised, light settings) on 4 vCPUs (AMD EPYC), summing to 1.9 min.", "r²SCAN relaxation (4 atoms, 512 k-points, 4 steps): 11 s on 4 vCPUs (AMD EPYC).", "r²SCAN relaxation (4 atoms, 3,150 k-points, 6 steps): 13 s on 16 vCPUs (AMD EPYC).", "r²SCAN single point with band energies (4 atoms, 648 k-points, bands at 277 k-points): 10 s on 4 vCPUs (AMD EPYC).", "Together these used 13 vCPU-minutes."]}}